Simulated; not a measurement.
{"formula": "CeCoH6", "space_group": "R-3m", "property": "orbital make-up of the electronic states", "method": {"name": "r²SCAN, with Löwdin's projections of the states", "program": "our DFT code", "known_error": "In our tests on 61 crystals, our DFT code and VASP agreed within 0.05 eV on a centre and 1 point on a share nine times in ten, but another choice of orbitals often changes a share by 10 to 60% of itself, and typically moves a centre by 0.1 eV, or by 0.3 for an early metal's d and 0.7 for a metal's p."}, "notes": ["Our DFT code projects the states on free atoms' orbitals, made orthogonal by Löwdin's method, and our own script averages over energy, so counts and shares are approximate.", "A shell's centre is the mean energy of the middle 80% of its filled states, over all its element's atoms, and its marks are the means around their 10% and 90% points. Its count includes its share of the bonds, so a formally empty shell has one too.", "Energies are from the valence-band top, and states are counted down to −12 eV, or −17 for Ce 5d. A shell may have gaps between its marks, so its centre is a mean and needn't be a level. Weight in a distant band can pull a mark far out, and the centre too.", "The shares of the highest filled and the lowest empty state are means over any states that are degenerate with them. Those within 0.3 eV can differ, since a flatter band nearby can outweigh that state.", "The rest of the states lies in shells that aren't named, such as most elements' outer s, or in no orbital, as between the atoms. Most metals' empty p shells aren't projected on, so their neighbours' counts and shares take in part of that weight.", "The d shell of Ce is wide enough to take in part of the neighbours' states, so its weight in the filled states can be too high.", "These states are calculated without spin–orbit coupling, which would split Ce 4f.", "The remaining notes are on the crystal's structure and ground state.", "r²SCAN leaves the 4f electron of trivalent Ce at the Fermi level, which can make an insulator a metal. A partly filled 4f shell has several states in r²SCAN, and a calculation can end in one that is up to 0.1 eV per atom above the lowest.", "Beside the open 4f shell of trivalent Ce, Eu or Yb, the gap in r²SCAN usually opens at the 4f levels, and was 4 to 8 times too narrow in our tests on five oxides.", "r²SCAN can choose the wrong magnetic order, or give one to a crystal that really has none."], "caution": "The crystal's structure or ground state is in some doubt; see the notes after the results.", "structure": {"cell": {"a": 4.479, "c": 11.233}, "sites": [["Ce", "3a", 0, 0, 0], ["Co", "3b", 0, 0, 0.5], ["H", "18h", 0.1697, 0.8303, 0.2402]], "relaxed_in": "r²SCAN", "starting_structure": "a calculated one from the Alexandria database"}, "values": {"filled_shells": {"Ce 5d": {"electrons_per_atom": 1.8, "centre_eV": -4.35, "lower_mark_eV": -6.7, "upper_mark_eV": -2.5}, "Ce 4f": {"electrons_per_atom": 1.2, "centre_eV": -0.33, "lower_mark_eV": -2.9, "upper_mark_eV": 0.0}, "Co 3d": {"electrons_per_atom": 7.9, "centre_eV": -2.46, "lower_mark_eV": -5.0, "upper_mark_eV": -1.7}, "H 1s": {"electrons_per_atom": 1.1, "centre_eV": -4.51, "lower_mark_eV": -7.2, "upper_mark_eV": -2.7}}, "shares_within_0.3_eV_of_the_valence_band_top_percent": {"Ce 4f": 97, "Co 3d": 2, "Ce 5d": 1}, "shares_within_0.3_eV_of_the_conduction_band_bottom_percent": {"Co 3d": 47, "Ce 5d": 29, "Ce 4f": 16, "H 1s": 8, "the rest": 1}, "shares_of_the_highest_filled_state_percent": {"Ce 4f": 94, "H 1s": 4, "the rest": 2}, "shares_of_the_lowest_empty_state_percent": {"Co 3d": 59, "Ce 5d": 34, "H 1s": 6}, "other_spins_edge_below_the_valence_band_top_eV": 1.64, "other_spins_edge_above_the_conduction_band_bottom_eV": 0.09, "top_and_bottom_have_opposite_spins": false}, "ground_state": {"method": "r²SCAN", "program": "our DFT code", "energy_above_hull_meV_per_atom": 0, "magnetic_order": "ferromagnetic", "kind_of_order_is_decided_in_this_method": false}, "notes_on_the_results": {"notes": ["The remaining notes are on the crystal's structure and ground state.", "The magnetic order is undecided, since the lowest states are too close to rank with confidence.", "The gap depends on the order: in r²SCAN and on the same k-points, another state, with opposed spins and no net moment, has a gap that is 0.07 eV wider."]}, "run_times": {"this_property": ["Our DFT code, r²SCAN single point with density of states (8 atoms, 8×8×8 k-mesh, 15×15×15 k-mesh for the density of states, spin-polarised): 15 s on 16 vCPUs (Intel Xeon)."]}}